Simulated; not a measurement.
{"formula": "BaMgAu2In", "space_group": "I-4m2", "property": "optical response and colour of a metal", "method": {"name": "r²SCAN", "program": "dft", "known_error": "In our tests on 21 metals, its reflectance near 633 nm missed the measured one by 4 percentage points in the median, but by 19 to 28 in copper, TiN and AuAl₂, and in an earlier test by 38 in VN."}, "notes": ["The spectrum is that of independent particles, without local fields or spin–orbit coupling. The free electrons' damping isn't calculated, but taken as 0.1 eV. The transitions between bands are smeared by 0.1 eV, and their lifetimes, which would smooth peaks and dips, are left out.", "A reflectance is a flat surface's at normal incidence, and the colour is that of its mirror reflection in daylight. They and ε are means over polarisations. The film is free-standing and has that mean ε, and the sunlight is AM1.5G. The sphere is far smaller than the wavelength, and a value for a range is a mean over photon energy. The dip is the lowest clear local minimum from 390 to 750 nm, and its place is only rough.", "r²SCAN puts the filled d bands of Au too high, so any transitions from them begin too low, in a true metal by some tenths of an eV.", "The lowest plasmon is taken as the first energy at which ε₁ rises through zero with an ε₂ under 2, or under 5 if that zero is sharp. The strongest peak of energy loss can lie far higher. Over 8 eV ε₁ often grazes zero, so the plasmon can be many eV wide, and another zero could have counted. Its energy hasn't been tested against measurement."], "structure": {"cell": {"a": 4.536, "c": 12.483}, "sites": [["Ba", "2a", 0, 0, 0], ["Mg", "2c", 0, 0.5, 0.25], ["Au", "4e", 0, 0, 0.384], ["In", "2d", 0, 0.5, 0.75]], "relaxed_in": "r²SCAN", "starting_structure": "a calculated one from the Alexandria database"}, "values": {"unscreened_plasma_energy_of_free_electrons_eV": 4.79, "least_unscreened_plasma_energy_over_polarisations_eV": 4.0, "polarisation_of_plasmon_and_onset": "across c", "lowest_plasmon_eV": 8.09, "interband_onset_eV": null, "reflectance_percent": {"450 nm": 54, "550 nm": 62, "633 nm": 71, "650 nm": 72}, "permittivity_at_633_nm": {"ε1": -12, "ε2": 10}, "dip_in_reflectance": {"wavelength_nm": 480, "reflectance_percent": 45}, "interband_ε2": {"0.5 eV": 69, "0.75 eV": 45, "1 eV": 38, "1.25 eV": 23, "1.5 eV": 21, "2 eV": 9.4, "3 eV": 7.7, "5 eV": 5.8}, "plasmonic_quality_−ε1/ε2_at_633_nm": 1.2, "colour_CIELAB": {"L*": 82, "a*": 7, "b*": 9, "C*": 11}, "sunlight_absorbed_by_an_opaque_piece_percent": 33, "daylight_through_a_10_nm_film_percent": 42, "width_of_hyperbolic_range_eV": 0.0, "absorption_of_a_small_sphere_in_water_um2_per_um3": {"400 to 700 nm": 26, "700 to 1350 nm": 4.9}, "mean_interband_ε2_from_800_to_2500_nm": 35}, "ground_state": {"method": "r²SCAN", "program": "dft", "energy_above_hull_meV_per_atom": 22, "magnetic_order": "none"}, "notes_on_the_results": {"notes": ["The free electrons' plasma energy is 4.79 eV (5.1 across c and 4.0 along c). The plasmon is given for light polarised across c, where the crystal conducts best. That polarisation's ε₁ first rises through zero at 4.06 eV, but with an ε₂ of 3.3 that is too damped to count as a plasmon. With such a loss a zero counts only if its width is under a fifth of its energy, and this one's width is 1.12 eV. The lowest zero that is sharp, or has little loss, is the plasmon at 8.09 eV. By axis, the lowest plasmons are: none under 8 eV (a zero at 4.06 eV is too damped) across c and 7.37 eV (a zero at 0.68 eV is too damped) along c.", "Up to 8 eV, the mean ε₂ of the transitions between bands has local peaks of 11 at 2.7 eV and 5.8 at 5.0 eV. For light polarised across c, the ε₂ of the transitions between bands is already over 1 at 0.3 eV, the lowest energy that is looked at, so no onset is given. A clear window, in which it stays under 1 just above the plasmon, is looked for only where the plasmon lies under 5 eV.", "At 633 nm, by axis, ε is −9.1 + 9.2i across c and −18 + 13i along c. Depending on the polarisation, it reflects 67% across c and 78% along c, a contrast of 11 points.", "Between 0.5 and 5 eV, a small sphere of it in water absorbs with its most prominent peak at 3.80 eV, where its cross-section for each volume is 87 μm² per μm³ and ε is −1.6 + 3.5i for the polarisation that absorbs most. The sphere's plasmon needs ε₁ near −3.5 and a small ε₂.", "From 4.07 eV to 5.02 eV, ε₁ is negative for one polarisation and positive for another, and that is the widest of several such stretches. But to count as hyperbolic it has to be larger in size than ε₂ in both, and no such range is 0.05 eV wide. Within that stretch it comes nearest at 4.29 eV, where ε is 0.95 + 4.0i across c and −1.3 + 5.4i along c."]}, "run_times": {"this_property": ["r²SCAN single point with independent-particle optics (5 atoms, 512 k-points, 79 bands, k·p interpolation between the k-points): 66 s on 4 vCPUs (AMD EPYC)."]}}